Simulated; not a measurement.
{"formula": "Mn8PoO16", "space_group": "P-1", "property": "electric field gradients and quadrupole couplings", "method": {"name": "r²SCAN+U (U = 1.7 eV on Mn)", "program": "dft", "known_error": "In our tests on 74 crystals, none a known magnet or with a U, 83 quadrupole couplings lay typically 10% from the measured ones, but small ones can be far off, and in four salts with nearly degenerate d orbitals Fe's Mössbauer splittings were mostly 1.6 to 3 times too large."}, "notes": ["The gradients are for atoms at rest. Vzz is the tensor's principal value of largest size. A coupling is the size of eQVzz/h, for the isotope's tabulated quadrupole moment Q (Stone, IAEA, INDC(NDS)-0833, 2021). A site's number counts its element's sites in the structure's order.", "Spin–orbit coupling is left out, which can move the gradients at and beside Po. In our tests it moved some heavy elements' by next to nothing, and Bi's in Bi₂Se₃ by over half.", "We haven't compared a gradient at Po with measurement, so the known error doesn't cover it.", "The gradients are those of the magnetic state, whose order, uneven filling of the orbitals or slight distortion can give a site a gradient or an asymmetry that the structure's symmetry forbids. Where it makes a site's atoms differ, the largest is given. An NQR line leaves out the hyperfine field of that order, which would split it.", "The remaining notes are on the crystal's structure and ground state.", "Nearly all the compounds of Po from which the hull is built are copies of like elements' compounds, so a missing competing phase is likelier than usual.", "r²SCAN+U can choose the wrong magnetic order, or give one to a crystal that really has none."], "caution": "Some of these results are doubtful; see the notes after them.", "values": {"sites": {"Mn1": {"Vzz_1e21_V_per_m2": -1.61, "asymmetry": 0.22, "Vzz_axis": "at 85° to its shortest bond (to O)", "isotope": "55Mn", "quadrupole_coupling_size_MHz": 12.8, "highest_NQR_line_MHz": 3.81}, "Mn2": {"Vzz_1e21_V_per_m2": -2.84, "asymmetry": 0.92, "Vzz_axis": "towards a neighbouring O", "isotope": "55Mn", "quadrupole_coupling_size_MHz": 22.7, "highest_NQR_line_MHz": 6.07}, "Mn3": {"Vzz_1e21_V_per_m2": 1.41, "asymmetry": 0.21, "Vzz_axis": "at 33° to its shortest bond (to O)", "isotope": "55Mn", "quadrupole_coupling_size_MHz": 11.3, "highest_NQR_line_MHz": 3.35}, "Mn4": {"Vzz_1e21_V_per_m2": -1.45, "asymmetry": 0.93, "Vzz_axis": "towards a neighbouring O", "isotope": "55Mn", "quadrupole_coupling_size_MHz": 11.5, "highest_NQR_line_MHz": 3.08}, "Po": {"Vzz_1e21_V_per_m2": -337, "asymmetry": 0.02}, "O1": {"Vzz_1e21_V_per_m2": 3.56, "asymmetry": 0.83, "isotope": "17O", "quadrupole_coupling_size_MHz": 2.2, "highest_NQR_line_MHz": 0.599}, "O2": {"Vzz_1e21_V_per_m2": -10.2, "asymmetry": 0.27, "isotope": "17O", "quadrupole_coupling_size_MHz": 6.34, "highest_NQR_line_MHz": 1.88}, "O3": {"Vzz_1e21_V_per_m2": 3.18, "asymmetry": 0.37, "isotope": "17O", "quadrupole_coupling_size_MHz": 1.97, "highest_NQR_line_MHz": 0.575}, "O4": {"Vzz_1e21_V_per_m2": -10.3, "asymmetry": 0.27, "isotope": "17O", "quadrupole_coupling_size_MHz": 6.39, "highest_NQR_line_MHz": 1.89}, "O5": {"Vzz_1e21_V_per_m2": -12.1, "asymmetry": 0.26, "isotope": "17O", "quadrupole_coupling_size_MHz": 7.51, "highest_NQR_line_MHz": 2.22}, "O6": {"Vzz_1e21_V_per_m2": -4.16, "asymmetry": 0.14, "isotope": "17O", "quadrupole_coupling_size_MHz": 2.58, "highest_NQR_line_MHz": 0.771}, "O7": {"Vzz_1e21_V_per_m2": -4.2, "asymmetry": 0.28, "isotope": "17O", "quadrupole_coupling_size_MHz": 2.6, "highest_NQR_line_MHz": 0.767}, "O8": {"Vzz_1e21_V_per_m2": -10.8, "asymmetry": 0.2, "isotope": "17O", "quadrupole_coupling_size_MHz": 6.7, "highest_NQR_line_MHz": 1.99}}}, "structure": {"cell": {"a": 5.856, "b": 7.059, "c": 7.071, "alpha": 86.6, "beta": 77.58, "gamma": 77.94}, "sites": [["Mn", "2i", 0.0846, 0.4823, 0.1871], ["Mn", "2i", 0.1808, 0.8144, 0.48], ["Mn", "2i", 0.3256, 0.1827, 0.5215], ["Mn", "2i", 0.4183, 0.5183, 0.8198], ["Po", "1a", 0, 0, 0], ["O", "2i", 0.0712, 0.0495, 0.662], ["O", "2i", 0.0819, 0.2912, 0.385], ["O", "2i", 0.0966, 0.6593, 0.9573], ["O", "2i", 0.2303, 0.3822, 0.7093], ["O", "2i", 0.276, 0.6189, 0.2932], ["O", "2i", 0.3942, 0.3609, 0.0515], ["O", "2i", 0.4198, 0.9562, 0.3614], ["O", "2i", 0.4215, 0.7079, 0.6214]], "relaxed_in": "r²SCAN+U (U = 1.7 eV on Mn)", "starting_structure": "a guess, made by putting other elements into another crystal's structure, with its cell estimated from like compounds, by learned potentials and a fit to DFT's volumes"}, "ground_state": {"method": "r²SCAN+U", "program": "dft", "energy_above_hull_meV_per_atom": 52, "magnetic_order": "ferromagnetic", "kind_of_order_is_decided_in_this_method": false}, "notes_on_the_results": {"notes": ["By Löwdin's projections, Mn1's d orbitals hold 4.98 electrons, and dxy + dx²−y² − (dxz + dyz)/2 − dz² is −0.09, with z along the axis of Vzz; Mn2's d orbitals hold 4.99 electrons, and dxy + dx²−y² − (dxz + dyz)/2 − dz² is −0.16, with z along the axis of Vzz; Mn4's d orbitals hold 4.96 electrons, and dxy + dx²−y² − (dxz + dyz)/2 − dz² is −0.01, with z along the axis of Vzz. These counts move charge from anions to cations, so they compare only between sites with like neighbours, and to about 0.03 electron. A positive imbalance makes Vzz more positive, but uneven p orbitals, which aren't counted, often outweigh it.", "At Po, O1, O2, O3, O4, O5, O6, O7 and O8, a coarser mesh of k-points may change the gradient by up to a quarter, or by 0.04 × 10²¹ V/m² where it is small.", "Where the asymmetry is near 1, Vzz's sign and axis say little.", "The remaining notes are on the crystal's structure and ground state.", "The crystal's relaxation began in space group P1 with 25 atoms in the primitive cell, and ended within 0.03 Å of the higher symmetry of space group P-1.", "The magnetic order is undecided, since the lowest states are too close to rank with confidence.", "The electrons with a U may settle in several states, and this is the lowest that a search found in this cell.", "The crystal comes out as a metal with its U, which suits insulators: a U favours moments, and an order of charges or orbitals that would open a gap can be missed.", "Spin–orbit coupling takes the ground state's density of states at the Fermi level from 0.15 to 0.09 per eV per atom."]}, "run_times": {"this_property": ["r²SCAN+U single point with electric field gradients, 2 runs (25 atoms, spin-polarised): 4.8 min (200 k-points) and 6.7 min (420 k-points) on 16 vCPUs (Intel Xeon).", "r²SCAN+U single point (25 atoms, 324 k-points, spin-polarised): 9.2 min on 16 vCPUs (Intel Xeon).", "Together these used 5.5 vCPU-hours."]}}